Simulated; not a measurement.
{"material": "amorphous SiO₂/largely crystalline HfO₂ with an oxide layer of 75% Ra and 25% Y", "family": "dipole layers between amorphous silica and largely crystalline hafnia", "design": {"dopant": "Ra", "codopant": "Y", "share": 25}, "added_cations_1e14_per_cm2": {"Ra": 5.44, "Y": 1.81}, "method": "Learned potentials made this structure. NEP89 quenched the two films, and PET-MAD relaxed them, and then, with every mass set to 25 u, melted the middle of the stack at 5000 K, held it at 3200 K for 4.5 ps, cooled it to 1400 K in 9 ps and then to 100 K, and relaxed it. r²SCAN at 500 eV (PAW, Γ point, dipole correction) then relaxed it for up to 12 steps, towards 0.12 eV/Å. Atoms tagged 0 stayed where the potentials put them, and those tagged 2 moved as one body. The undoped stacks' and crystalline oxides' values were calculated beforehand in the DFT code, with the same PAW files. A threshold shift is the vacuum step of a blank, which is the same stack with a layer of HfO₂, less this stack's.", "check_against_measurements": "This method missed its check: for six elements, differences between mean shifts were 0.32 V off, where 0.25 was allowed and predicting no change gives 0.44. That supports a large change's direction, and not its size. The other quantities are unchecked. No measured shift was compared for Ra. Measured with Y alone, in other stacks: −0.14 V for 0.1 nm of its oxide, and −0.22 V for 0.7 nm (Zheng et al., IEEE Transactions on Electron Devices, 2022).", "limits": "There is no silicon channel, gate metal or fixed charge, and the layer was put at the interface by hand. The potentials have no explicit long-range electrostatics. PET-MAD's energies favour large dipoles more than r²SCAN's do, so it probably exaggerates differences between layers. The slab's free faces can set its gap. The melt's height is fixed by an assumed volume for each oxide, which the added thickness mostly repeats.", "note": "This is one small glass. Its step scatters from glass to glass by 0.6 to 1.2 V, depending on the layer, so only the mean of many is a prediction. A state's shares are as the DFT code divides it among the atoms, and another division would give other shares.", "zero_of_the_shifts": "The blank only adds HfO₂ to HfO₂, which should shift nothing, yet its vacuum step lies 0.26 ± 0.05 V from that of the stack with no layer, for an unknown cause. So the zero of these shifts is unsure by about that much, and those from the blank were mostly more negative than the measured ones.", "threshold_shift_of_all_cells_V": {"mean": -0.952, "standard_error": 0.089, "cells": 128, "mean_from_the_stack_with_no_layer": -0.687}, "r2SCAN": {"vacuum_step_hafnia_less_silica_eV": -0.901, "slab_gap_eV": 3.698, "highest_filled_state_shares": {"O": 0.94, "Si": 0.04, "Hf": 0.0, "Ra": 0.02, "Y": 0.0}, "lowest_empty_state_shares": {"O": 0.51, "Si": 0.02, "Hf": 0.36, "Ra": 0.06, "Y": 0.05}, "threshold_shift_V": -0.789, "largest_force_left_eV_per_angstrom": 0.2, "dopants": {"Ra": {"effective_coordination_number": 5.76, "oxygen_bond_angstrom": 2.766, "share_of_its_oxygens_on_Si": 0.34, "share_of_its_oxygens_on_Hf": 0.71}, "Y": {"effective_coordination_number": 4.39, "oxygen_bond_angstrom": 2.186, "share_of_its_oxygens_on_Si": 0.56, "share_of_its_oxygens_on_Hf": 0.56}}, "Si_O_Si_bridges": 43, "oxygens_on_one_Si": 10, "O_O_bonds": 0}, "structure_from_the_learned_potentials": {"cell_angstrom": [10.5, 10.5, 30.0], "elements": "O O O O O O O O O Si O O Si Si O Si Si Si O O O O O O O Si O O O O O Si O O O O O O O O O O Si Si Si O Si O O O Si O O O Si Si O O Si Si Si O Si O Si Si O O Si O Si Si O Hf O O O O O O O Hf Hf O O O Hf Hf O Hf O O O Hf Hf O Hf O O O Hf O O O O O O Hf O O O O Hf O O Hf O Hf Hf O O O O Hf O Hf O O O O O Hf O Hf Hf O Hf Hf O Hf O Hf O O Ra Ra O Y O Ra O Ra O Ra Y O Ra O O O O", "tags": "10010001001010111010110111011000110111100011001000000010111011111011000022212112122111212112221111111212121121222111112212211211122222122122212211111111111111111", "positions_angstrom": [[0.652, 10.033, 12.193], [7.977, 2.748, 7.048], [0.426, 9.484, 7.631], [0.493, 7.691, 11.067], [2.584, 2.646, 5.921], [4.185, 0.449, 6.382], [9.515, 9.741, 5.444], [1.34, 5.607, 9.897], [2.039, 4.202, 7.947], [7.746, 1.691, 8.244], [3.152, 2.012, 15.714], [6.371, 1.012, 7.787], [2.548, 0.793, 9.626], [0.568, 9.525, 6.004], [6.427, 4.495, 13.236], [5.301, 5.136, 9.932], [0.053, 6.207, 10.688], [9.56, 9.828, 8.418], [6.583, 10.393, 10.381], [1.297, 8.131, 5.507], [8.97, 6.122, 10.17], [4.154, 0.642, 9.83], [8.597, 4.931, 5.807], [8.513, 0.865, 11.961], [7.626, 2.194, 9.795], [3.782, 1.538, 14.308], [0.085, 3.268, 6.419], [6.614, 7.976, 12.69], [5.693, 6.408, 10.862], [8.351, 9.051, 7.663], [9.152, 0.88, 8.248], [5.559, 10.349, 7.04], [6.267, 2.031, 12.077], [9.68, 6.172, 14.22], [2.138, 6.81, 7.683], [1.928, 9.773, 9.946], [9.768, 9.593, 9.984], [0.969, 4.202, 14.324], [1.96, 1.895, 10.564], [9.245, 4.48, 8.391], [2.243, 1.184, 8.073], [7.773, 6.522, 7.758], [0.511, 5.501, 13.542], [2.84, 7.49, 13.957], [9.147, 3.828, 6.882], [1.614, 5.299, 5.624], [5.49, 3.41, 12.454], [8.038, 7.598, 5.421], [1.598, 0.23, 5.671], [6.657, 4.666, 9.018], [1.607, 3.85, 6.429], [4.051, 5.562, 8.941], [10.165, 6.702, 6.787], [6.602, 9.758, 5.9], [7.242, 1.196, 11.074], [1.216, 6.734, 6.348], [4.897, 0.459, 14.792], [4.111, 7.323, 12.958], [5.147, 9.885, 9.809], [2.69, 1.112, 6.504], [5.276, 7.663, 11.856], [10.451, 5.234, 12.006], [0.652, 9.272, 10.78], [4.658, 8.763, 10.859], [1.436, 10.334, 13.584], [8.066, 5.465, 8.938], [4.919, 3.98, 11.019], [0.324, 0.275, 14.635], [8.619, 6.443, 6.385], [5.19, 9.317, 8.272], [2.451, 5.576, 8.695], [8.099, 9.102, 6.051], [5.574, 3.966, 22.761], [4.104, 7.466, 24.149], [2.809, 2.22, 24.524], [6.767, 5.677, 20.881], [5.251, 9.216, 24.574], [1.618, 5.834, 20.792], [0.448, 5.042, 17.27], [8.104, 3.968, 22.571], [3.823, 9.257, 20.648], [6.691, 5.716, 23.052], [1.44, 2.219, 23.049], [9.577, 8.09, 16.359], [4.317, 8.59, 17.426], [6.717, 8.855, 20.894], [1.441, 9.218, 23.046], [2.397, 7.736, 20.503], [0.002, 2.216, 24.575], [3.083, 0.702, 20.304], [6.631, 7.325, 18.663], [2.81, 9.221, 24.521], [2.808, 5.722, 24.523], [4.104, 0.466, 24.151], [8.099, 4.199, 20.499], [3.376, 4.917, 17.416], [5.276, 8.631, 19.445], [3.18, 0.374, 18.279], [0.356, 2.178, 17.045], [7.194, 3.749, 18.701], [7.802, 8.334, 17.278], [2.854, 7.468, 22.564], [1.617, 1.916, 20.823], [5.249, 5.716, 24.574], [5.57, 1.956, 17.251], [8.059, 5.719, 24.528], [9.88, 3.736, 19.472], [9.417, 6.036, 16.318], [0.324, 3.969, 22.762], [8.325, 1.383, 18.15], [0.325, 7.468, 22.761], [0.003, 9.218, 24.574], [9.355, 7.468, 24.154], [8.964, 6.303, 18.31], [7.28, 2.336, 20.882], [9.226, 3.057, 17.659], [6.764, 9.69, 16.317], [4.864, 0.095, 16.874], [4.103, 3.965, 24.152], [8.104, 0.468, 22.57], [1.499, 7.296, 18.567], [8.061, 2.22, 24.529], [8.106, 7.467, 22.57], [0.197, 5.655, 19.266], [3.974, 6.95, 19.412], [6.692, 2.218, 23.054], [4.67, 1.877, 20.139], [8.573, 4.125, 16.107], [1.264, 9.31, 20.84], [2.854, 0.468, 22.565], [5.576, 0.468, 22.762], [9.357, 0.466, 24.153], [0.326, 0.468, 22.758], [1.44, 5.719, 23.048], [3.165, 6.891, 17.466], [5.251, 2.217, 24.579], [6.692, 9.217, 23.051], [6.449, 1.762, 19.059], [5.578, 7.467, 22.761], [9.354, 3.967, 24.156], [8.06, 9.22, 24.527], [8.005, 7.384, 20.257], [2.852, 3.968, 22.568], [0.002, 5.718, 24.576], [8.064, 0.663, 14.511], [9.612, 0.483, 20.394], [4.385, 2.888, 13.546], [7.511, 6.344, 13.669], [5.969, 10.322, 18.683], [4.133, 4.422, 20.297], [3.108, 6.974, 15.457], [10.312, 2.614, 11.123], [9.379, 5.922, 20.762], [5.837, 4.355, 16.305], [1.814, 3.588, 16.239], [2.253, 9.0, 14.099], [0.926, 10.053, 17.045], [7.425, 6.657, 15.834], [2.611, 0.938, 13.343], [1.678, 6.571, 13.326], [8.8, 8.828, 19.039]]}, "structure_after_r2SCAN": {"cell_angstrom": [10.5, 10.5, 30.0], "elements": "O O O O O O O O O Si O O Si Si O Si Si Si O O O O O O O Si O O O O O Si O O O O O O O O O O Si Si Si O Si O O O Si O O O Si Si O O Si Si Si O Si O Si Si O O Si O Si Si O Hf O O O O O O O Hf Hf O O O Hf Hf O Hf O O O Hf Hf O Hf O O O Hf O O O O O O Hf O O O O Hf O O Hf O Hf Hf O O O O Hf O Hf O O O O O Hf O Hf Hf O Hf Hf O Hf O Hf O O Ra Ra O Y O Ra O Ra O Ra Y O Ra O O O O", "tags": "10010001001010111010110111011000110111100011001000000010111011111011000022212112122111212112221111111212121121222111112212211211122222122122212211111111111111111", "positions_angstrom": [[0.581, 9.834, 12.252], [7.977, 2.748, 7.048], [0.426, 9.484, 7.631], [0.474, 7.613, 11.037], [2.584, 2.646, 5.921], [4.185, 0.449, 6.382], [9.515, 9.741, 5.444], [1.36, 5.588, 9.9], [2.039, 4.202, 7.947], [7.746, 1.691, 8.244], [2.937, 2.209, 15.576], [6.371, 1.012, 7.787], [2.463, 0.795, 9.642], [0.568, 9.525, 6.004], [6.198, 4.365, 13.199], [5.29, 5.094, 9.908], [0.041, 6.121, 10.669], [9.56, 9.828, 8.418], [6.55, 10.379, 10.396], [1.297, 8.131, 5.507], [8.943, 6.111, 10.183], [4.076, 0.608, 9.869], [8.597, 4.931, 5.807], [8.485, 0.92, 11.927], [7.558, 2.223, 9.766], [3.542, 1.564, 14.234], [0.085, 3.268, 6.419], [6.494, 7.942, 12.718], [5.666, 6.326, 10.921], [8.351, 9.051, 7.663], [9.152, 0.88, 8.248], [5.559, 10.349, 7.04], [6.152, 1.932, 12.026], [9.478, 6.174, 14.148], [2.138, 6.81, 7.683], [1.863, 9.759, 9.964], [9.725, 9.514, 9.976], [0.778, 4.216, 14.346], [1.801, 1.879, 10.544], [9.245, 4.48, 8.391], [2.243, 1.184, 8.073], [7.773, 6.522, 7.758], [0.355, 5.526, 13.546], [2.798, 7.395, 14.008], [9.147, 3.828, 6.882], [1.614, 5.299, 5.624], [5.331, 3.282, 12.348], [8.038, 7.598, 5.421], [1.598, 0.23, 5.671], [6.657, 4.666, 9.018], [1.607, 3.85, 6.429], [4.051, 5.562, 8.941], [10.165, 6.702, 6.787], [6.602, 9.758, 5.9], [7.229, 1.227, 11.025], [1.216, 6.734, 6.348], [4.615, 0.474, 14.757], [3.988, 7.243, 12.905], [5.112, 9.886, 9.813], [2.69, 1.112, 6.504], [5.175, 7.607, 11.838], [10.432, 5.162, 11.996], [0.601, 9.195, 10.776], [4.627, 8.71, 10.818], [1.313, 10.132, 13.673], [8.066, 5.465, 8.938], [4.849, 3.899, 10.91], [0.146, 0.074, 14.649], [8.619, 6.443, 6.385], [5.19, 9.317, 8.272], [2.451, 5.576, 8.695], [8.099, 9.102, 6.051], [5.224, 4.084, 22.722], [3.754, 7.584, 24.11], [2.459, 2.337, 24.485], [6.424, 5.799, 20.855], [4.901, 9.334, 24.535], [1.244, 5.955, 20.744], [0.135, 5.167, 17.2], [7.754, 4.085, 22.532], [3.458, 9.367, 20.602], [6.341, 5.834, 23.013], [1.09, 2.337, 23.01], [9.164, 8.192, 16.205], [3.932, 8.69, 17.423], [6.368, 8.974, 20.866], [1.091, 9.336, 23.007], [2.038, 7.847, 20.454], [-0.348, 2.334, 24.536], [2.74, 0.822, 20.247], [6.287, 7.422, 18.659], [2.46, 9.339, 24.482], [2.458, 5.84, 24.484], [3.754, 0.584, 24.112], [7.719, 4.306, 20.434], [3.034, 4.96, 17.533], [4.924, 8.741, 19.422], [2.783, 0.503, 18.234], [0.028, 2.29, 17.061], [6.809, 3.852, 18.657], [7.461, 8.366, 17.264], [2.504, 7.586, 22.525], [1.301, 2.063, 20.782], [4.899, 5.833, 24.535], [5.182, 2.035, 17.24], [7.709, 5.837, 24.489], [9.491, 3.848, 19.393], [9.071, 6.095, 16.248], [-0.026, 4.086, 22.723], [7.966, 1.463, 18.133], [-0.025, 7.586, 22.722], [-0.347, 9.336, 24.535], [9.005, 7.585, 24.115], [8.639, 6.428, 18.212], [6.931, 2.45, 20.848], [8.847, 3.117, 17.586], [6.395, 9.717, 16.355], [4.527, 0.179, 16.843], [3.753, 4.083, 24.113], [7.754, 0.586, 22.53], [1.178, 7.42, 18.494], [7.71, 2.337, 24.49], [7.756, 7.584, 22.531], [-0.157, 5.749, 19.204], [3.64, 7.042, 19.405], [6.342, 2.336, 23.015], [4.325, 1.969, 20.124], [8.218, 4.222, 16.047], [0.899, 9.406, 20.81], [2.504, 0.586, 22.526], [5.226, 0.586, 22.723], [9.007, 0.584, 24.114], [-0.024, 0.586, 22.719], [1.089, 5.837, 23.009], [2.877, 6.944, 17.482], [4.901, 2.334, 24.54], [6.342, 9.335, 23.012], [6.086, 1.87, 19.014], [5.228, 7.584, 22.722], [9.004, 4.085, 24.116], [7.71, 9.338, 24.488], [7.656, 7.515, 20.237], [2.502, 4.086, 22.528], [-0.349, 5.836, 24.537], [7.697, -0.401, 14.051], [9.293, 0.668, 20.368], [4.116, 2.804, 13.319], [7.307, 6.148, 13.568], [5.583, 10.431, 18.674], [3.764, 4.495, 20.267], [3.152, 6.794, 15.448], [10.649, 2.367, 12.233], [9.024, 6.044, 20.683], [5.402, 4.349, 16.129], [1.547, 3.63, 16.344], [2.265, 8.922, 14.208], [0.396, 10.112, 17.185], [7.108, 6.686, 15.665], [2.34, 0.872, 13.365], [1.528, 6.598, 13.422], [8.47, 8.928, 18.982]]}, "run_times": ["melt and quench of 2 cells with the learned potential PET-MAD, 64 runs (161 atoms): 4,298 to 8,013 s each on 4 vCPUs (AMD EPYC).", "r²SCAN relaxation, 128 runs (161 atoms): 317 to 2,439 s each on 16 vCPUs (AMD EPYC, Intel Xeon).", "HSE06 single point, 4 runs (161 atoms): 705 to 939 s each on 16 vCPUs (AMD EPYC, Intel Xeon)."]}